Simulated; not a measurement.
{"material": "amorphous Si₂₅Ge₂₃Te₅₂", "family": "selector and phase-change alloys", "design": {"base": "Te", "second": "Ge", "second_percent": 23, "third": "Si", "third_percent": 25, "fourth": null, "fourth_percent": 0}, "nominal_atomic_percent": {"Ge": 23.0, "Si": 25.0, "Te": 52.0}, "method": "One cell of this glass, which learned potentials quenched from the melt and DFT then relaxed. One cell's values scatter about the glass's. The melts were cooled under a load, which was chosen to bring six trial glasses near their measured densities. So fast a quench leaves more disorder than a real glass has, and the composition may really crystallise or unmix. VASP then calculated the cells in r²SCAN+rVV10 at one k-point, without spin. A cell counts as relaxed if no force is over 0.15 eV/Å. A learned potential proposes how the ions follow a strain or a field, and directions in which it slides are pinned. That can leave one cell's modulus a fifth too high. The moduli are Voigt's averages, an upper bound. Neighbours are counted within 0.4 Å of the sum of their covalent radii but not across four-membered rings, and their means are over the atoms. The mean bond length averages each kind of bond's median. The formation energy is from the elements' crystals and molecules, whose runs had their own cutoff and k-meshes, with no correction. The electrons' responses are plain r²SCAN's. The spectrum is of independent electrons on a finer mesh, with the empty bands raised by HSE06's shift. Tauc's line is fitted where α is 100,000 to 400,000 per cm. The index is at 1550 nm, from that spectrum alone. The index leaves out the defects' absorption, below the Tauc gap or under 0.25 eV in r²SCAN. A nearly gapless cell's index can be a fifth from the others'.", "check_against_measurements": {"summary": "Against measurements on chalcogenide films and glasses, this method's mean error, and its root-mean-square error in a change, were: density 3% low and 4% (32 cases, and 1 with no value); Young's modulus 14% low and 20% (32 cases); index 7% high and 11% (18 cases); dielectric constant κ 4% high and 24% (8 cases, and 2 with no value); Tauc gap 22% low and 29% (27 cases). Over amorphous materials of all sorts, they were 1% high and 2% for 50 bond lengths, and 1% high and 13% for 53 coordination numbers. Between like materials the Tauc gap did no better than predicting no change. There were too few cases to judge dielectric constant κ. No formation energy or thermal conductivity was compared.", "properties": {"density": {"bar": "met", "least_change_taken_as_resolved": "10%"}, "Young's modulus": {"bar": "missed, with an error in a change of 20%, against a bar of 13% and 44% for predicting no change", "least_change_taken_as_resolved": "22%"}, "refractive index": {"bar": "missed, with an error in a change of 11%, against a bar of 3.5% and 22% for predicting no change", "least_change_taken_as_resolved": "13%"}, "mean bond length": {"bar": "missed, with an error in a change of 2.7% among films, against a bar of 2% and 22% for predicting no change", "least_change_taken_as_resolved": "4%"}, "mean coordination number": {"bar": "missed, with an error in a change of 13% (15% among films), against a bar of 10% and 69% for predicting no change", "least_change_taken_as_resolved": "17%"}}, "failed": {"Tauc gap, between like materials": "an error in a change of 29%, against a bar of 9% and 24% for predicting no change"}}, "atoms_in_the_cell": {"Ge": 23, "Si": 25, "Te": 52}, "density_g_per_cm3": 4.733, "youngs_modulus_gpa": 28.53, "mean_coordination": 2.98, "mean_bond_length_angstrom": 2.589, "formation_energy_ev_per_atom": 0.064, "bulk_modulus_gpa": 20.796, "shear_modulus_gpa": 11.22, "failures": [], "structure_from_the_learned_potential": {"cubic_cell_side_angstrom": 14.655, "positions_angstrom": {"Ge": [[9.576, 3.628, 9.853], [4.393, 4.159, 13.172], [3.055, 12.629, 7.199], [1.505, 6.675, 0.067], [0.834, 3.491, 1.311], [10.38, 12.316, 10.037], [4.697, 14.559, 8.16], [2.282, 2.744, 12.557], [0.269, 6.707, 12.383], [9.948, 6.079, 10.275], [3.023, 3.439, 8.915], [6.746, 0.642, 4.098], [12.151, 6.761, 6.967], [5.14, 13.853, 12.194], [5.462, 3.525, 6.051], [7.006, 12.14, 8.459], [5.174, 11.59, 4.401], [11.584, 0.607, 11.804], [2.84, 8.826, 10.525], [0.101, 0.871, 9.591], [2.812, 8.75, 14.327], [11.24, 1.892, 13.862], [11.785, 4.743, 3.426]], "Si": [[10.216, 10.228, 13.982], [7.283, 10.055, 11.991], [11.895, 11.948, 2.088], [13.437, 11.933, 7.562], [11.345, 13.066, 7.898], [13.96, 5.852, 3.796], [9.638, 13.862, 11.724], [14.13, 14.639, 1.92], [12.398, 11.49, 11.057], [12.255, 12.527, 4.357], [9.372, 12.463, 13.702], [2.658, 0.821, 13.996], [6.7, 7.504, 4.541], [7.481, 3.837, 2.895], [5.167, 9.33, 11.15], [9.152, 4.843, 6.455], [8.126, 5.575, 4.424], [4.558, 7.478, 5.595], [4.609, 9.723, 2.908], [6.149, 10.775, 6.533], [7.756, 3.0, 11.292], [4.767, 9.045, 7.321], [13.413, 3.757, 9.992], [8.45, 3.59, 13.477], [11.562, 2.234, 10.019]], "Te": [[2.781, 1.172, 10.491], [2.438, 9.898, 7.991], [8.049, 9.473, 5.493], [0.001, 6.97, 5.94], [12.579, 1.931, 1.42], [4.893, 7.666, 13.168], [13.624, 13.616, 11.814], [14.41, 3.702, 12.381], [8.337, 2.841, 7.685], [9.015, 1.949, 3.628], [2.803, 8.449, 4.08], [14.179, 7.295, 1.685], [8.756, 1.336, 14.476], [5.173, 2.75, 3.358], [0.62, 13.763, 7.559], [11.957, 0.887, 7.88], [2.791, 12.644, 4.61], [10.089, 12.807, 5.688], [3.526, 10.908, 0.99], [4.895, 11.844, 10.176], [12.388, 9.726, 12.837], [13.678, 10.171, 9.325], [3.5, 5.332, 6.314], [11.621, 4.239, 6.089], [8.581, 8.405, 13.406], [5.918, 7.841, 9.242], [12.637, 6.178, 9.658], [10.75, 9.755, 1.76], [6.849, 11.95, 13.711], [2.522, 13.169, 13.121], [0.3, 3.265, 8.06], [2.103, 6.303, 10.469], [3.181, 5.011, 1.172], [6.814, 14.397, 6.558], [1.261, 9.751, 12.44], [7.17, 4.943, 0.548], [8.715, 10.284, 9.782], [10.198, 13.58, 1.185], [3.441, 1.808, 6.683], [13.536, 0.078, 4.371], [7.617, 0.425, 10.744], [14.166, 12.297, 1.019], [5.701, 4.097, 10.507], [1.909, 0.924, 1.795], [5.067, 1.595, 14.171], [13.61, 10.667, 5.407], [10.853, 4.401, 13.228], [10.06, 6.8, 3.394], [6.398, 8.15, 2.109], [9.082, 6.892, 7.876], [6.593, 13.075, 2.744], [0.614, 3.715, 3.947]]}}, "structure_relaxed_by_dft": {"cubic_cell_side_angstrom": 14.675, "positions_angstrom": {"Ge": [[9.61, 3.545, 9.788], [4.192, 4.684, 12.44], [3.001, 12.34, 7.355], [1.53, 6.692, 0.06], [0.812, 3.552, 1.266], [10.38, 12.408, 10.107], [4.593, 14.536, 8.172], [2.426, 2.716, 12.507], [0.278, 6.555, 12.463], [9.927, 5.982, 10.246], [2.923, 3.214, 8.874], [6.571, 0.771, 4.245], [12.126, 6.868, 6.933], [5.142, 14.012, 12.348], [5.455, 3.44, 6.113], [6.692, 12.107, 8.488], [5.085, 11.567, 4.47], [11.678, 0.636, 11.887], [2.957, 8.658, 10.612], [14.629, 0.807, 9.544], [2.768, 8.835, 14.325], [11.389, 2.016, 13.92], [11.841, 4.794, 3.364]], "Si": [[10.292, 10.37, 14.045], [7.35, 10.178, 11.929], [11.903, 12.087, 2.128], [13.379, 11.921, 7.606], [11.34, 13.15, 7.958], [13.994, 5.866, 3.812], [9.69, 13.962, 11.833], [14.238, 0.043, 1.941], [12.407, 11.502, 11.079], [12.285, 12.635, 4.408], [9.389, 12.579, 13.79], [2.797, 0.876, 14.079], [6.751, 7.507, 4.579], [7.422, 3.942, 2.831], [5.26, 9.348, 11.143], [9.198, 4.767, 6.357], [8.173, 5.607, 4.373], [4.599, 7.381, 5.603], [4.56, 9.716, 2.963], [6.039, 10.698, 6.555], [7.782, 2.966, 11.247], [4.747, 8.922, 7.349], [13.461, 3.755, 10.003], [8.469, 3.663, 13.414], [11.621, 2.226, 10.063]], "Te": [[2.703, 0.988, 10.488], [2.363, 9.512, 8.053], [8.055, 9.487, 5.606], [14.665, 7.041, 5.966], [12.593, 1.923, 1.554], [5.029, 7.92, 13.297], [13.698, 13.622, 11.77], [14.488, 3.683, 12.413], [8.465, 2.71, 7.582], [8.86, 1.972, 3.544], [2.826, 8.286, 4.066], [14.145, 7.191, 1.603], [8.881, 1.416, 14.428], [5.087, 2.981, 3.322], [0.607, 13.652, 7.608], [12.012, 0.928, 7.893], [2.683, 12.527, 4.751], [10.105, 12.949, 5.722], [3.413, 10.944, 1.098], [4.686, 11.753, 10.295], [12.503, 9.86, 12.986], [13.585, 10.113, 9.344], [3.588, 5.317, 6.567], [11.703, 4.307, 6.037], [8.743, 8.542, 13.269], [6.023, 7.819, 9.267], [12.643, 6.149, 9.651], [10.783, 9.867, 1.821], [6.879, 12.022, 13.704], [2.569, 13.229, 13.266], [0.255, 3.244, 7.997], [2.343, 6.031, 10.73], [3.227, 4.92, 0.92], [6.803, 14.348, 6.744], [1.291, 9.763, 12.301], [7.274, 5.093, 0.498], [8.662, 10.455, 9.64], [10.115, 13.675, 1.308], [3.388, 1.694, 6.589], [13.696, 0.096, 4.43], [7.646, 0.384, 10.806], [14.146, 12.386, 1.002], [5.744, 3.918, 10.174], [1.969, 1.034, 1.831], [5.22, 1.495, 14.166], [13.511, 10.665, 5.426], [10.889, 4.48, 13.14], [10.112, 6.871, 3.404], [6.471, 8.26, 2.176], [9.009, 6.752, 7.845], [6.517, 13.166, 2.918], [0.761, 3.807, 3.923]]}}, "run_times": ["melt and quench on a learned NEP in LAMMPS, and an anneal on PET-MAD-S 1.6, 6 runs (100 atoms): 1,229 to 1,580 s each on 4 vCPUs (AMD EPYC).", "r²SCAN+rVV10 relaxation in VASP, 6 runs (100 atoms): 597 to 1,730 s each on 16 vCPUs (AMD EPYC).", "r²SCAN response to a field in VASP, 3 runs (100 atoms): 1,087 to 6,137 s each on 16 vCPUs (AMD EPYC, Intel Xeon).", "r²SCAN+rVV10 force constants in VASP, 3 runs (100 atoms): 604 to 1,186 s each on 16 vCPUs (AMD EPYC).", "r²SCAN+rVV10 elastic constants in VASP, 6 runs (100 atoms): 767 to 1,756 s each on 16 vCPUs (AMD EPYC, Intel Xeon).", "HSE06 levels in VASP, 4 runs (100 atoms): 194 to 283 s each on 16 vCPUs (AMD EPYC).", "r²SCAN optical spectrum in VASP, 4 runs (100 atoms): 421 to 992 s each on 16 vCPUs (AMD EPYC, Intel Xeon).", "r²SCAN response to a field in VASP, with no result: 125 s on 16 vCPUs (AMD EPYC)."]}